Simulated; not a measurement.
{"formula": "Li2O", "space_group": "Fm-3m", "property": "surface energy and band edges", "of": {"face": "(1 1 0)", "termination": "half a plane of Li2O, with Li2O at 1.62 Å beneath it as cut"}, "method": {"name": "r²SCAN on a slab, with HSE06 for the band edges that are marked so", "program": "dft", "known_error": "In our tests on ten faces, ionisation energies were on average 0.4 eV off in HSE06 and 0.8 in r²SCAN, and up to 1.1 and 1.7 too low (MgO), and seven faces' affinities 0.3 and 0.4 eV off on average, and up to 0.9 and 1.2; the surface energy is untested."}, "notes": ["The band edges are the crystal's own, and leave out the face's states in the gap.", "The cut leaves half of one plane on each side, and a face that ends in a whole plane can have very different values.", "The cut breaks 27.1 Li–O (1.98 Å) bonds per nm², for the two new faces together.", "The slab is bare and stoichiometric. A learned potential (PET-OMat) chose its cut and starting positions, from which r²SCAN relaxed it, with its middle held. A reconstruction may have been missed.", "The remaining notes are on the crystal's structure and ground state.", "The gap in r²SCAN is typically 20 to 30% too narrow, by our tests."], "values": {"surface_energy_J_per_m2": 0.94, "ionisation_energy_eV": 5.02, "electron_affinity_eV": -0.75, "ionisation_energy_hse06_eV": 5.7, "electron_affinity_hse06_eV": -0.96, "gap_at_face_eV": 3.48, "filled_surface_states_above_valence_top_eV": 0.31, "empty_surface_states_below_conduction_bottom_eV": 1.97, "tensile_surface_stress_averaged_over_directions_N_per_m": 0.7, "outer_atoms_move_out_from_slab_middle_A": {"Li": -0.04, "O": -0.12}}, "structure": {"cell": {"a": 4.573}, "sites": [["Li", "8c", 0.25, 0.25, 0.25], ["O", "4a", 0, 0, 0]], "relaxed_in": "r²SCAN", "starting_structure": "a measured one from the Crystallography Open Database", "slab": {"atoms": 84, "thickness_A": 22.6, "surface_cell": {"a": 3.23, "b": 9.15, "gamma": 90.0}}}, "ground_state": {"method": "r²SCAN", "program": "dft", "energy_above_hull_meV_per_atom": 0, "magnetic_order": "none"}, "notes_on_the_results": {"notes": ["Another cut of this face gives 1.09 J/m²."]}, "run_times": {"this_property": ["The learned potential PET-OMat, first guess at the structure, which DFT may not use (3 atoms): 10 s on 4 vCPUs (AMD EPYC).", "The learned potential PET-OMat, screening and relaxations of candidate slabs, 3 runs (at most 128 atoms): from 28 s to 54 s (both of those: 1 face) on 16 vCPUs, summing to 2.2 min.", "r²SCAN relaxation in a fixed cell, 2 runs (25 k-points, cell with vacuum): 5 s (24 atoms, 2 steps) and 7 s (18 atoms, 4 steps) on 4 vCPUs (AMD EPYC).", "r²SCAN relaxation in a fixed cell, 6 runs (cell with vacuum): from 14 s (30 atoms, 20 k-points, 3 steps) to 51 s (84 atoms, 10 k-points, 3 steps) on 16 vCPUs (AMD EPYC), summing to 2.8 min.", "r²SCAN single point, 12 runs: from 1 s (3 atoms, 490 k-points) to 40 s (60 atoms, 8 k-points, cell with vacuum) on 4 vCPUs, summing to 1.7 min.", "r²SCAN single point, 4 runs (21 k-points, cell with vacuum): from 6 s (30 atoms) to 27 s (84 atoms) on 16 vCPUs (AMD EPYC), summing to 68 s.", "r²SCAN single point with band energies, 3 runs: from 1 s (3 atoms, 6×6×6 k-mesh, bands at 1 k-point) to 6 s (24 atoms, 49 k-points, bands at 19 k-points, cell with vacuum) on 4 vCPUs (AMD EPYC), summing to 8 s.", "r²SCAN single point with band energies, 3 runs (cell with vacuum): from 23 s (45 atoms, 21 k-points, bands at 31 k-points) to 43 s (84 atoms, 21 k-points, bands at 23 k-points) on 16 vCPUs, summing to 96 s.", "HSE06 single point with band energies (3 atoms, 6×6×6 k-mesh, bands at 1 k-point): 9 s on 16 vCPUs (Intel Xeon).", "HSE06 single point, 4 runs (cell with vacuum): from 9 s (18 atoms, 16 k-points) to 2.4 min (60 atoms, 8 k-points) on 16 vCPUs, summing to 5.1 min.", "Together these used 3.6 vCPU-hours.", "These runs were for 4 cuts of its faces together."]}}